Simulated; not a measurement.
{"formula": "C6H6BrFeNO3S2", "space_group": "P2_1/c", "property": "electric field gradients and quadrupole couplings", "method": {"name": "r²SCAN+rVV10", "program": "dft", "known_error": "In our tests on 74 crystals, 83 quadrupole couplings of various elements lay typically 10% from the measured ones, and within 25% four times in five, though small ones can be far off."}, "notes": ["The gradients are for atoms at rest. Vzz is the tensor's principal value of largest size. A coupling is the size of eQVzz/h, for the isotope's tabulated quadrupole moment Q (Stone, IAEA, INDC(NDS)-0833, 2021). A site's number counts its element's sites in the structure's order.", "Our tests had no ²H, and no ¹⁴N in a molecule. Where water or a CH₃, NH₃ or NH₄ group turns, a measured coupling is an average, and can be far smaller.", "The remaining notes are on the crystal's structure and ground state.", "In a crystal of molecules, the gap in r²SCAN+rVV10 was typically 35 to 45% narrower than by G₀W₀ in our tests."], "caution": "Some of these results are doubtful; see the notes after them.", "structure": {"cell": {"a": 6.194, "b": 11.575, "c": 15.299, "beta": 104.57}, "sites": [["N", "4e", 0.196, 0.2012, 0.0388], ["H", "4e", 0.055, 0.0654, 0.097], ["H", "4e", 0.0893, 0.6999, 0.4118], ["H", "4e", 0.1047, 0.6161, 0.5103], ["H", "4e", 0.174, 0.1616, 0.9033], ["H", "4e", 0.3258, 0.0611, 0.9835], ["H", "4e", 0.4473, 0.1962, 0.9689], ["Fe", "4e", 0.4554, 0.0125, 0.6875], ["C", "4e", 0.0028, 0.1419, 0.0548], ["C", "4e", 0.267, 0.5727, 0.1085], ["C", "4e", 0.2764, 0.2051, 0.5849], ["C", "4e", 0.2919, 0.3473, 0.4694], ["C", "4e", 0.3002, 0.0702, 0.3108], ["C", "4e", 0.3963, 0.5515, 0.2844], ["O", "4e", 0.1394, 0.6248, 0.0568], ["O", "4e", 0.1405, 0.1199, 0.3094], ["O", "4e", 0.3601, 0.5887, 0.3483], ["S", "4e", 0.1715, 0.1479, 0.6691], ["S", "4e", 0.4979, 0.1271, 0.5689], ["Br", "4e", 0.294, 0.6395, 0.6992]], "relaxed_in": "r²SCAN+rVV10", "starting_structure": "a measured one from the Crystallography Open Database"}, "values": {"sites": {"N": {"Vzz_1e21_V_per_m2": -7.6, "asymmetry": 0.03, "isotope": "14N", "quadrupole_coupling_size_MHz": 3.75, "highest_NQR_line_MHz": 2.85}, "H1": {"Vzz_1e21_V_per_m2": 2.63, "asymmetry": 0.07, "isotope": "2H", "quadrupole_coupling_size_MHz": 0.182, "highest_NQR_line_MHz": 0.14}, "H2": {"Vzz_1e21_V_per_m2": 2.7, "asymmetry": 0.09, "isotope": "2H", "quadrupole_coupling_size_MHz": 0.187, "highest_NQR_line_MHz": 0.144}, "H3": {"Vzz_1e21_V_per_m2": 2.66, "asymmetry": 0.08, "isotope": "2H", "quadrupole_coupling_size_MHz": 0.184, "highest_NQR_line_MHz": 0.142}, "H4": {"Vzz_1e21_V_per_m2": 2.65, "asymmetry": 0.07, "isotope": "2H", "quadrupole_coupling_size_MHz": 0.183, "highest_NQR_line_MHz": 0.141}, "H5": {"Vzz_1e21_V_per_m2": 2.75, "asymmetry": 0.07, "isotope": "2H", "quadrupole_coupling_size_MHz": 0.19, "highest_NQR_line_MHz": 0.146}, "H6": {"Vzz_1e21_V_per_m2": 2.75, "asymmetry": 0.08, "isotope": "2H", "quadrupole_coupling_size_MHz": 0.19, "highest_NQR_line_MHz": 0.146}, "Fe": {"Vzz_1e21_V_per_m2": 2.79, "asymmetry": 0.29}, "C1": {"Vzz_1e21_V_per_m2": 3.51, "asymmetry": 0.15}, "C2": {"Vzz_1e21_V_per_m2": -6.79, "asymmetry": 0.01}, "C3": {"Vzz_1e21_V_per_m2": 2.05, "asymmetry": 0.15}, "C4": {"Vzz_1e21_V_per_m2": 3.45, "asymmetry": 0.13}, "C5": {"Vzz_1e21_V_per_m2": -7.01, "asymmetry": 0.03}, "C6": {"Vzz_1e21_V_per_m2": -6.97, "asymmetry": 0.03}, "O1": {"Vzz_1e21_V_per_m2": -1.34, "asymmetry": 0.21, "isotope": "17O", "quadrupole_coupling_size_MHz": 0.831, "highest_NQR_line_MHz": 0.247}, "O2": {"Vzz_1e21_V_per_m2": -2.02, "asymmetry": 0.13, "isotope": "17O", "quadrupole_coupling_size_MHz": 1.25, "highest_NQR_line_MHz": 0.374}, "O3": {"Vzz_1e21_V_per_m2": -1.57, "asymmetry": 0.45, "isotope": "17O", "quadrupole_coupling_size_MHz": 0.972, "highest_NQR_line_MHz": 0.281}, "S1": {"Vzz_1e21_V_per_m2": 16.1, "asymmetry": 0.86, "isotope": "33S", "quadrupole_coupling_size_MHz": 26.9, "highest_NQR_line_MHz": 15.0}, "S2": {"Vzz_1e21_V_per_m2": 16.0, "asymmetry": 0.8, "isotope": "33S", "quadrupole_coupling_size_MHz": 26.9, "highest_NQR_line_MHz": 14.8}, "Br": {"Vzz_1e21_V_per_m2": 39.7, "asymmetry": 0.03, "Vzz_axis": "towards a neighbouring Fe", "isotope": "79Br", "quadrupole_coupling_size_MHz": 296, "highest_NQR_line_MHz": 148}}}, "ground_state": {"method": "r²SCAN+rVV10", "program": "dft", "energy_above_hull_meV_per_atom": 263, "magnetic_order": "none"}, "notes_on_the_results": {"notes": ["Among the atoms of Br, Vzz lies along 2 different directions.", "By Löwdin's projections, Br's p orbital along the axis of Vzz holds 1.60 electrons, and the two across it 1.95 each on average. These counts move charge from anions to cations, so they compare only between sites with like neighbours, and to about 0.03 electron. In our tests such counts followed large changes of a gradient, but not always those of about 10%.", "Where the asymmetry is near 1, Vzz's sign and axis say little.", "The remaining notes are on the crystal's structure and ground state.", "Its volume ends 7% smaller than in the measured structure from which it began. The calculation leaves out thermal and zero-point expansion."]}, "run_times": {"this_property": ["r²SCAN+rVV10 single point with electric field gradients (80 atoms, 40 k-points): 57 s on 16 vCPUs (Intel Xeon).", "r²SCAN+rVV10 single point (80 atoms, 40 k-points): 94 s on 16 vCPUs (Intel Xeon).", "Together these used 40 vCPU-minutes."]}}